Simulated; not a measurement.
{"formula": "Mg2Pd5Si3", "space_group": "Cmc2_1", "property": "orbital make-up of the electronic states", "method": {"name": "r²SCAN, with Löwdin's projections of the states", "program": "our DFT code", "known_error": "In our tests on 61 crystals, our DFT code and VASP agreed within 0.05 eV on a centre and 1 point on a share nine times in ten, but another choice of orbitals often changes a share by 10 to 60% of itself, and typically moves a centre by 0.1 eV, or by 0.3 for an early metal's d and 0.7 for a metal's p."}, "notes": ["Our DFT code projects the states on free atoms' orbitals, made orthogonal by Löwdin's method, and our own script averages over energy, so counts and shares are approximate.", "A shell's centre is the mean energy of the middle 80% of its filled states, over all its element's atoms, and its marks are the means around their 10% and 90% points. Its count includes its share of the bonds, so a formally empty shell has one too.", "Energies are from the Fermi level, and states are counted down to −12 eV, or −17 for Si 3p. A shell may have gaps between its marks, so its centre is a mean and needn't be a level. Weight in a distant band can pull a mark far out, and the centre too.", "Densities of states are of both spins, and are converged to about 5%, except beside narrow peaks and in dips. Those at the Fermi level are averaged over about 0.1 eV, so beside a steep edge they take in its tail.", "The rest of the states lies in shells that aren't named, such as most elements' outer s, or in no orbital, as between the atoms. Most metals' empty p shells aren't projected on, so their neighbours' counts and shares take in part of that weight."], "structure": {"cell": {"a": 4.007, "b": 23.095, "c": 6.557}, "sites": [["Mg", "4a", 0, 0.0207, 0], ["Mg", "4a", 0, 0.3194, 0.1281], ["Pd", "4a", 0, 0.0985, 0.6232], ["Pd", "4a", 0, 0.2044, 0.9257], ["Pd", "4a", 0, 0.2111, 0.3565], ["Pd", "4a", 0, 0.3823, 0.4952], ["Pd", "4a", 0, 0.4472, 0.8487], ["Si", "4a", 0, 0.1135, 0.244], ["Si", "4a", 0, 0.2768, 0.6445], ["Si", "4a", 0, 0.4538, 0.217]], "relaxed_in": "r²SCAN", "starting_structure": "a calculated one from the Alexandria database"}, "values": {"filled_shells": {"Pd 4d": {"electrons_per_atom": 9.4, "centre_eV": -3.94, "lower_mark_eV": -5.8, "upper_mark_eV": -2.1}, "Si 3p": {"electrons_per_atom": 3.1, "centre_eV": -4.08, "lower_mark_eV": -6.5, "upper_mark_eV": -0.7}}, "states_at_the_fermi_level_per_eV_per_atom": 0.3, "mean_states_per_eV_per_atom_in_ranges_from_the_fermi_level": {"−1.5 to 0 eV": 0.35, "−0.3 to 0 eV": 0.3, "0 to 0.3 eV": 0.27, "0 to 1.5 eV": 0.29}, "shares_at_the_fermi_level_percent": {"Si 3p": 45, "Pd 4d": 33, "the rest": 22}, "states_at_the_fermi_level_per_eV_per_atom_of_its_element": {"Pd 4d": 0.2, "Si 3p": 0.44}}, "ground_state": {"method": "r²SCAN", "program": "our DFT code", "energy_above_hull_meV_per_atom": 36, "magnetic_order": "none"}, "notes_on_the_results": {"notes": ["Within 1.5 eV of the Fermi level the density of states, per eV and atom and averaged over about 0.1 eV, is highest (0.46) at −1.40 eV. Within 1.5 eV of the Fermi level it is lowest (0.23) at +0.30 eV."]}, "run_times": {"this_property": ["Our DFT code, r²SCAN single point with density of states (20 atoms, 486 k-points, 2,890-point k-mesh for the density of states): 6.9 min on 16 vCPUs (Intel Xeon)."]}}